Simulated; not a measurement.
{"formula": "LuCoC", "space_group": "P4_2/mmc", "property": "surface energy and work function", "of": {"face": "(1 0 3)", "termination": "half a plane of Co, with Lu at 0.46 Å beneath it as cut"}, "method": {"name": "r²SCAN on a slab", "program": "dft", "known_error": "In our r²SCAN tests on four faces of Fe and Ni, work functions were 0.25 to 1.0 eV too low, and Fe's mean surface energy matched measurement; other magnets' are untested."}, "notes": ["The slab was started in the crystal's magnetic order, and no other was tried at the face.", "The surface stress is rough: in our test on one face of a metal, it went from 0.8 to 1.9 N/m with the mesh and the thickness.", "The moments are sizes, for each element's outermost atoms, however deep those lie. Each is within a sphere whose radius is about 0.4 of its atom's shortest bond, so a change in that bond at the face changes the value by that alone.", "The cut leaves half of one plane on each side, and a face that ends in a whole plane can have very different values.", "The cut breaks 26.4 Lu–Co (3.03 to 3.04 Å), 13.2 Lu–C (2.44 Å), 6.6 Lu–Lu (3.30 Å) and 2.2 Co–C (1.80 Å) bonds per nm², for the two new faces together.", "The slab is bare and stoichiometric. A learned potential (PET-OMat) chose its cut and starting positions, from which r²SCAN relaxed it, with its middle held. A reconstruction may have been missed, and no other thickness was tried.", "The remaining notes are on the crystal's structure and ground state.", "r²SCAN can give a metal moments that are too large, or that the real one lacks, and can choose the wrong order."], "caution": "Some of these results are doubtful; see the notes after them.", "values": {"surface_energy_J_per_m2": 2.28, "work_function_eV": 3.77, "tensile_surface_stress_averaged_over_directions_N_per_m": 0.7, "outer_atoms_move_out_from_slab_middle_A": {"Co": -0.31}, "moment_within_spheres_of_topmost_atoms_μB": {"Co": 1.46}, "their_moment_within_spheres_in_the_crystal_μB": {"Co": 1.31}}, "structure": {"cell": {"a": 3.598, "c": 6.606}, "sites": [["Lu", "2e", 0, 0, 0.25], ["Co", "2b", 0.5, 0.5, 0], ["C", "2c", 0, 0.5, 0]], "relaxed_in": "r²SCAN", "starting_structure": "a calculated one from the Materials Project", "slab": {"atoms": 72, "thickness_A": 11.3, "surface_cell": {"a": 7.2, "b": 13.16, "gamma": 74.1}}}, "ground_state": {"method": "r²SCAN", "program": "dft", "energy_above_hull_meV_per_atom": 0, "magnetic_order": "antiferromagnetic"}, "notes_on_the_results": {"notes": ["Another cut of this face gives 2.24 J/m², as the mean of its two sides.", "Another cut of this face, which the learned potential puts about as low or lower, wasn't calculated to the end or failed a check."]}, "run_times": {"this_property": ["The learned potential PET-OMat, first guess at the structure, which DFT may not use (24 atoms): 12 s on 4 vCPUs (AMD EPYC).", "The learned potential PET-OMat, screening and relaxations of candidate slabs, 4 runs (at most 96 atoms): from 91 s (1 face) to 7.3 min (7 faces) on 16 vCPUs (AMD EPYC), summing to 15 min.", "r²SCAN relaxation in a fixed cell, unfinished (72 atoms, 18 k-points, spin-polarised, cell with vacuum): 5.0 h on 16 vCPUs (AMD EPYC).", "r²SCAN relaxation in a fixed cell, 6 runs (spin-polarised, cell with vacuum): from 2.5 min (48 atoms, 36 k-points, 5 steps) to 17 min (72 atoms, 18 k-points, 8 steps) on 16 vCPUs, summing to 50 min.", "r²SCAN single point, 9 runs (spin-polarised): from 1.9 min (48 atoms, 64 k-points, cell with vacuum) to 14 min (72 atoms, 64 k-points, cell with vacuum) on 16 vCPUs, summing to 59 min.", "Together these used 113 vCPU-hours.", "These runs were for 7 cuts of its faces together."]}}